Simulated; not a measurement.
{"formula": "BaCuBe2F8", "space_group": "C2/m", "property": "band gap", "method": {"name": "HSE06, without phonons or spin–orbit coupling", "program": "dft", "known_error": "In our tests on 44 magnetic insulators of 3d metals, HSE06 missed the measured gap, mostly an edge of absorption, by 0.7 eV on average, and was usually too wide."}, "notes": ["The least direct gap is taken within one spin.", "Excitations within a partly filled d shell can absorb light far below this gap.", "Coordinates of k are in the reciprocal axes of the conventional cell.", "The remaining notes are on the crystal's structure and ground state.", "r²SCAN can choose the wrong magnetic order, or give one to a crystal that really has none."], "caution": "The crystal's structure or ground state is in some doubt; see the notes after the results.", "values": {"band_gap_eV": 4.78, "gap_type": "indirect, but nearly direct", "valence_top_at": "zone-boundary point k = (1, 0, −0.5)", "conduction_bottom_at": "zone-boundary point k = (1, 0, 0)", "least_direct_gap_eV": 4.8, "least_direct_gap_at": "zone-boundary point k = (1, 0, −0.5)", "sizes_of_the_largest_moments_within_atomic_spheres_μB": {"Cu": 0.84}}, "structure": {"cell": {"a": 7.87, "b": 5.32, "c": 7.688, "beta": 97.7}, "sites": [["Ba", "2a", 0, 0, 0], ["Cu", "2c", 0, 0, 0.5], ["Be", "4i", 0.379, 0, 0.7129], ["F", "4i", 0.2372, 0, 0.5544], ["F", "4i", 0.3158, 0, 0.8973], ["F", "8j", 0.0103, 0.2604, 0.2952]], "relaxed_in": "r²SCAN", "starting_structure": "a calculated one from the Alexandria database"}, "ground_state": {"method": "r²SCAN", "program": "dft", "energy_above_hull_meV_per_atom": 43, "band_gap_eV": 1.38, "magnetic_order": "ferromagnetic", "kind_of_order_is_decided_in_this_method": false}, "notes_on_the_results": {"notes": ["Both edges belong to the minority spin.", "The remaining notes are on the crystal's structure and ground state.", "The magnetic order is undecided, since the lowest states are too close to rank with confidence.", "The gap depends on the order: in r²SCAN and on the same k-points, another state, with opposed spins and no net moment, has a gap that is 0.10 eV wider."]}, "run_times": {"this_property": ["HSE06 single point with band energies (12 atoms, 48 k-points, bands at 7 k-points, spin-polarised): 46 s on 16 vCPUs (Intel Xeon)."]}}